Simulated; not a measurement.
{"title": "A matched pair for the selective deposition of Mo: Mo(NtBu)₂(NMe₂)₂, with SiMe₂(NMe₂)₂ as the inhibitor, on Mo(110) and on SiO₂", "precursor": "Mo(NtBu)₂(NMe₂)₂ [bis(tert-butylimido)bis(dimethylamido)molybdenum]", "inhibitor": "SiMe₂(NMe₂)₂ [bis(dimethylamino)dimethylsilane]", "co-reactant": "H₂ [hydrogen]", "series": ["Selective deposition: each precursor, after SiMe₂(NMe₂)₂ [bis(dimethylamino)dimethylsilane], on two surfaces. The first is bare Mo(110), and the second is amorphous SiO₂ with 4.1 OH per nm²", "Selective deposition: Mo(NtBu)₂(NMe₂)₂ [bis(tert-butylimido)bis(dimethylamido)molybdenum], after each inhibitor, on two surfaces. The first is bare Mo(110), and the second is amorphous SiO₂ with 4.1 OH per nm²"], "method": "Plane-wave PAW DFT, on periodic slabs. Learned potentials quenched any glass and proposed the poses and paths, and r²SCAN+rVV10 refined the lowest, so it gives the structures, bond lengths and charges. The other functionals' energies are single points on those structures, with hybrids only where the slab has a gap. A lower pose or path may exist, and only a few sorts of first reaction were searched. On a layer those were up to three sorts at what is left of the surface, and one attack on the inhibitor.", "known_errors": "Such calculations failed our test of whether they predict a measured selectivity. A kinetic rule, which we fixed beforehand, turned their energies into a call of growth on one surface, on the other, or with no selectivity. It was right for 22 of 50 published cases (44%), where always saying “no selectivity” is right for 25. Of the 25 selective cases it got 6 and had 3 backwards, and it called 9 of the other 25 selective. Where all the functionals agreed it was right for 19 of 38. On 24 further cases it got 11, as does that same guess. This tests the slabs, the energies and that rule together, and says nothing of any one energy's accuracy. The simpler comparisons of rates that are given here weren't tested themselves, and neither they nor the methods' agreement should be read as a forecast of whether or where a film grows. Each surface is one small, ideal patch, which is taken to stay as it is. A rate is that of the most reactive site that was found, however scarce, so a face with few such sites can seem as reactive as one with many. Steps, grain boundaries, dirt, later reactions, the precursor's decomposition in the gas and the growth of nuclei are left out, so a ratio of first steps' rates isn't a film's selectivity. This method's transition states missed our check against measurements: r²SCAN+rVV10 put 18 of 19, mostly of small molecules on silicon and metals, lower against the gas than experiments do, and was off by 0.38 eV on average (76% of their mean size, or 3.7 decades in a rate at 250 °C), and rev-vdW-DF2 by 0.30 eV (59%). A second check judged r²SCAN+rVV10's mean errors by pass marks that we fixed beforehand. Its measurements are mostly of small molecules, and its desorptions mostly of weakly bound ones, near 200 K. The 55 free-energy barriers to desorption from metals were 22% off, mostly too high, which passes, but is no better than guessing one value for all (rev-vdW-DF2 was 30% off, mostly too low, and misses). Without Au and Ag r²SCAN+rVV10's error is 32%, which would miss. The 31 on bare oxides and graphite were 18% off, which passes (rev-vdW-DF2 was 29% off, and misses). The 20 prefactors of desorption were 1.5 decades off, mostly too high, which only just passes, but is no better than guessing one value for all. The 16 free-energy barriers to a first reaction on metals were 26% off, mostly too low, which misses (rev-vdW-DF2 was 26% off, mostly too low, and misses). The 14 free-energy barriers to a layer's decomposition on metals were 51% off, mostly too high, which misses, and is no better than guessing one value for all (rev-vdW-DF2 was 50% off, and misses). The worst was four times too high, in a perfect layer that left its fragments no free site, and 3 more layers gave no value. The 10 chances that a precursor reacts at a collision were 4.2 decades off, too high in 8, which misses, and is no better than guessing one value for all (rev-vdW-DF2 was 4.0 decades off, too high in 8, and misses). About half of those references are our estimates from the dose that saturates a face, whereas the calculation is for its best site. The 12 chances that H₂ or CH₄ reacts at a collision with a metal were 1.6 decades off, too high in 12, which passes (rev-vdW-DF2 was 1.0 decades off, too high in 10, and passes). The 43 full layers' densities were 27% off, which misses. On metals the outcome was right for 42 of 43 molecules that react on heating, and 18 of 27 that leave whole, which misses. Another 5 of its slowest cases hadn't ended. No rate was checked for a precursor of Mo, Ru or Hf, on a native oxide, or for any precursor on a layer. The SiO₂ slab isn't in its lowest form. The values here count from the slab as it was prepared, unless they say otherwise.", "definitions": "Energies are electronic ones, in eV, with no zero-point term. A binding energy, a top and a reaction energy count from the surface and the molecule apart, and are negative where they lie lower. A reaction's top is its highest saddle, or what stands in for one, and its products may lie higher still. Its barrier is that top above the whole molecule's bound state, as it's given. No barrier was searched between that state and the gas or a path's start, so the desorption barrier is taken as the binding's size. A reaction's values are those of the site where its path was followed, and its product may lie lower at another. A table of the fastest reaction's rates takes each method's own fastest at each temperature. But on a layer each reaction's way in from the gas was followed too, and gives the top where it's the harder step. A layer's loss counts from the intact layer, with any co-reactant apart. It's that of one of the better-held molecules, so a weaker one may go sooner, and the last ones later. A method that has no value for it is given r²SCAN+rVV10's in the fates. Those and the uptakes are a freshly dosed layer's, before any co-reactant. A star marks what is bound to the surface, and ·H a molecule or ligand that has taken up a hydrogen.", "rates": {"about": "Rates are by transition-state theory, from each named method's energies on r²SCAN+rVV10's structures, with a value for each temperature. The spread is the range of the methods' logarithms. rev-vdW-DF2 and optB88-vdW are close kin, so their agreement shows little. Gases are ideal, with their translation, rigid rotation, symmetry number and spin. Calculated vibrations are r²SCAN+rVV10's harmonic ones, of the whole molecule and of the surface's light atoms that it engages. A small imaginary one counts as real, and any under 50 cm⁻¹ is raised to that. Estimated vibrations come from a rule of ours, which turns a gas's rigid motions into soft vibrations and is fitted to calculated ones, so their prefactors are only typical ones. On 919 calculated states, most of them outside that fit, it misses the free energy's thermal part by 12% on average (about 13-fold in a rate at 280 °C), and by far more with bulky ligands, so it's shifted to match a like calculated state where there is one. For a bulky precursor that is bonded or reacting on an insulator's layer, that shift instead comes from fits of ours to how tightly its structure is held, made on about 4,000 calculated states. With each face left out in turn, they miss those states' thermal part by 5% on average (about threefold in a rate at 250 °C). They're less sure in the most crowded states, and at a top that is no saddle. On a conductor's layer the same fits are used, and are less sure, since they were made on insulators. They're corrected there by half of their mean miss on the clean face, for that precursor or else for others. Every site is taken to cover 0.2 nm², to match the calculated one, to ignore its neighbours and to trap each molecule that strikes it while it's empty. Desorption follows from that by detailed balance. “At once” marks a constant over kT/h, about 10¹³ s⁻¹, where this theory fails and no spread is given. A reaction's rate is how fast an unreacted site is converted for good, if that were its only reaction. A product can fall back until its by-product leaves, or until a further step uses it up, which is assumed to take a second. Only the time that a site spends unreacted is counted, so a rate can exceed that step's. A reaction with no barrier, whose product lies below the bound molecule, is taken straight from the gas, with no wait as that molecule, so its rate is an upper limit. A layer's group that leaves as a molecule counts as lost only once it's in the gas. An H atom that splits off an arriving molecule on a metal is assumed not to return. The rate includes the wait for a molecule, so it can't exceed the collisions, and methods that all reach that limit may still differ on the barrier. Tunnelling, other conformers and a weakly bound molecule's free gliding are left out, so the spread isn't the whole error. These are single steps on an ideal face, and not rates of growth.", "celsius": [150, 250, 350], "pressures_Pa": {"precursor": 10, "inhibitor": 100, "co-reactant": 100}}, "surfaces": {"Mo(110)": {"is": "bare Mo(110)", "work_function_eV": {"r²SCAN+rVV10": 4.75}}, "SiO₂": {"is": "amorphous SiO₂ with 4.1 OH per nm²", "note": "This is one patch of 1.5 nm² of one glass, whose sites differ from each other and from other patches'. It has strained small rings, and hollows about 5 Å deep.", "slab's_band_edges_from_the_vacuum_eV": {"r²SCAN+rVV10": {"highest_filled": -8.15, "lowest_empty": -1.93}, "HSE06-D3(BJ)": {"highest_filled": -9.09, "lowest_empty": -1.75}}}}, "precursor_on_the_clean_surfaces": {"Mo(110)": {"cell": "1.54 nm², 88 atoms before the gas, 3×3 k-points and 510 eV", "whole_molecule": {"held_by": "4 bonds between its N and the face's Mo and 4 bonds between its Mo and the face's Mo", "shortest_distances_Å": {"its N to the face's Mo": 1.97, "its Mo to the face's Mo": 2.65}, "its_most_stretched_bond": "Mo–N, by 18%", "bader_charge_of_the_bound_molecule_e": -1.7, "binding_energy_eV": {"r²SCAN+rVV10": -5.3, "rev-vdW-DF2": -4.66, "optB88-vdW": -4.65, "spread": "0.65 eV (12%)"}, "vibrations": "calculated", "desorption": {"log10_prefactor_per_second_at_250_C": 24.0, "log10_rate_constant_per_second": {"r²SCAN+rVV10": [-39.7, -27.5, -19.2], "rev-vdW-DF2": [-32.1, -21.3, -14.1], "optB88-vdW": [-31.9, -21.2, -14.0], "spread": [7.8, 6.3, 5.2]}}}, "fastest_reaction_by_r²SCAN+rVV10_at_250_C": {"equation": "Mo(NtBu)₂(NMe₂)₂ → Mo(NtBu)(NMe₂)₂* + NtBu*", "sort": "scission of its Mo–NtBu bond", "lengths_at_its_top_Å": {"Mo–N, parting": 3.67}, "bader_charge_of_the_gas's_atoms_at_its_end_e": -1.91, "reaction_energy_eV": {"r²SCAN+rVV10": -6.19, "rev-vdW-DF2": -5.48, "optB88-vdW": -5.5, "spread": "0.71 eV (11%)"}, "vibrations": "calculated", "log10_prefactor_per_second_at_250_C": 13.8}, "other_reactions": [{"equation": "Mo(NtBu)₂(NMe₂)₂ → Mo(NtBu)₂(NMe₂)* + NMe₂*", "doubts": ["Some of these results are doubtful; see the notes after them."], "r²SCAN+rVV10": {"reaction_energy_eV": -5.79}, "notes_on_the_results": {"doubts": ["Its reaction energy is that of a lower form of the product, to which no way was calculated."]}}, {"equation": "Mo(NtBu)₂(NMe₂)₂ → C₁₂H₂₉MoN₄* + H*, by C–H scission", "doubts": ["Some of these results are doubtful; see the notes after them."], "r²SCAN+rVV10": {"reaction_energy_eV": -6.25}, "notes_on_the_results": {"doubts": ["Another proposed path, which might be lower, came to nothing in DFT.", "Its reaction energy is that of a lower form of the product, to which no way was calculated."]}}]}, "SiO₂": {"cell": "1.45 nm², 101 atoms before the gas, 1×1 k-points and 540 eV", "whole_molecule": {"held_by": "2 hydrogen bonds between its N and the face's H", "shortest_distances_Å": {"its N to the face's H": 1.77}, "bader_charge_of_the_bound_molecule_e": 0.15, "binding_energy_eV": {"r²SCAN+rVV10": -1.36, "rev-vdW-DF2": -1.24, "optB88-vdW": -1.6, "HSE06-D3(BJ)": -1.43, "ωB97M-V": -1.3, "spread": "0.36 eV (26%)"}, "vibrations": "calculated", "desorption": {"log10_prefactor_per_second_at_250_C": 21.2, "log10_rate_constant_per_second": {"r²SCAN+rVV10": [6.0, 8.9, 10.9], "rev-vdW-DF2": [7.5, 10.1, 11.9], "optB88-vdW": [3.1, 6.6, 8.9], "HSE06-D3(BJ)": [5.2, 8.3, 10.3], "ωB97M-V": [6.7, 9.5, 11.4], "spread": [4.4, 3.5, 3.0]}}}, "fastest_reaction_by_r²SCAN+rVV10_at_250_C": {"equation": "O–H* + Mo(NtBu)₂(NMe₂)₂ → O–Mo(NtBu)₂(NMe₂)* + HNMe₂", "doubts": ["Some of these results are doubtful; see the notes after them."], "sort": "exchange of its NMe₂ with the face's O–H", "reaction_energy_with_the_by_product_in_the_gas_eV": {"r²SCAN+rVV10": -1.48, "rev-vdW-DF2": -1.34, "optB88-vdW": -1.65, "HSE06-D3(BJ)": -1.62, "ωB97M-V": -1.53, "spread": "0.31 eV (21%)"}, "desorption_barrier_of_the_by_product_eV": {"r²SCAN+rVV10": 0.76, "rev-vdW-DF2": 0.64, "optB88-vdW": 0.73, "HSE06-D3(BJ)": 0.6, "ωB97M-V": 0.75, "spread": "0.16 eV (21%)"}, "vibrations": "calculated", "notes_on_the_results": {"doubts": ["No barrier was found on the path to its product, so its rate is an upper limit."]}}, "other_reactions": [{"equation": "O–H* + Mo(NtBu)₂(NMe₂)₂ → O–Mo(NtBu)(NHtBu)(NMe₂)₂*", "doubts": ["Some of these results are doubtful; see the notes after them."], "r²SCAN+rVV10": {"reaction_energy_eV": -1.75}, "notes_on_the_results": {"doubts": ["At 250 °C its product mostly falls back.", "Another proposed path, which might be lower, came to nothing in DFT."]}}]}}, "inhibitor_on_the_clean_surfaces": {"Mo(110)": {"cell": "1.12 nm², 64 atoms before the gas, 3×3 k-points and 510 eV", "doubts": ["Some of these results are doubtful; see the notes after them."], "whole_molecule": {"held_by": "2 bonds between its N and the face's Mo, 2 bonds between its Si and the face's Mo and 2 bonds between its C and the face's Mo", "shortest_distances_Å": {"its N to the face's Mo": 2.25, "its Si to the face's Mo": 2.76, "its C to the face's Mo": 2.63}, "its_most_stretched_bond": "Si–N, by 16%", "bader_charge_of_the_bound_molecule_e": -0.75, "binding_energy_eV": {"r²SCAN+rVV10": -1.84, "rev-vdW-DF2": -1.55, "optB88-vdW": -1.46, "spread": "0.38 eV (21%)"}, "vibrations": "calculated", "desorption": {"log10_prefactor_per_second_at_250_C": 21.4, "log10_rate_constant_per_second": {"r²SCAN+rVV10": [-0.8, 3.5, 6.3], "rev-vdW-DF2": [2.6, 6.2, 8.7], "optB88-vdW": [3.7, 7.1, 9.4], "spread": [4.5, 3.6, 3.1]}}}, "fastest_reaction_by_r²SCAN+rVV10_at_250_C": {"equation": "SiMe₂(NMe₂)₂ → C₆H₁₇N₂Si* + H*, by C–H scission", "doubts": ["Some of these results are doubtful; see the notes after them."], "sort": "scission of one of its C–H bonds", "lengths_at_its_top_Å": {"C–H, parting": 1.44}, "bader_charge_of_the_gas's_atoms_at_its_end_e": -1.15, "reaction_energy_eV": {"r²SCAN+rVV10": -2.79, "rev-vdW-DF2": -2.43, "optB88-vdW": -2.37, "spread": "0.42 eV (15%)"}, "vibrations": "calculated and estimated", "log10_prefactor_per_second_at_250_C": 13.2, "notes_on_the_results": {"doubts": ["Its reaction energy is that of a lower form of the product, to which no way was calculated."]}}, "other_reactions": [{"equation": "SiMe₂(NMe₂)₂ → SiMe₂(NMe₂)* + NMe₂*", "doubts": ["Some of these results are doubtful; see the notes after them."], "r²SCAN+rVV10": {"reaction_energy_eV": -2.49}, "notes_on_the_results": {"doubts": ["On its path the molecule comes near its periodic image, so the values include that contact."]}}], "notes_on_the_results": {"doubts": ["The bound molecule comes within 3.0 Å of its periodic image, so its energy includes that contact."]}}, "SiO₂": {"cell": "1.45 nm², 101 atoms before the gas, 1×1 k-points and 540 eV", "whole_molecule": {"held_by": "2 hydrogen bonds between its N and the face's H", "shortest_distances_Å": {"its N to the face's H": 1.6}, "bader_charge_of_the_bound_molecule_e": 0.17, "binding_energy_eV": {"r²SCAN+rVV10": -1.3, "rev-vdW-DF2": -1.23, "optB88-vdW": -1.45, "HSE06-D3(BJ)": -1.28, "ωB97M-V": -1.21, "spread": "0.24 eV (18%)"}, "vibrations": "calculated", "desorption": {"log10_prefactor_per_second_at_250_C": 20.2, "log10_rate_constant_per_second": {"r²SCAN+rVV10": [5.7, 8.5, 10.3], "rev-vdW-DF2": [6.5, 9.1, 10.9], "optB88-vdW": [3.9, 7.0, 9.1], "HSE06-D3(BJ)": [5.9, 8.6, 10.4], "ωB97M-V": [6.7, 9.3, 11.0], "spread": [2.8, 2.3, 1.9]}}}, "fastest_reaction_by_r²SCAN+rVV10_at_250_C": {"equation": "O–H* + SiMe₂(NMe₂)₂ → O–SiMe₂(NMe₂)* + HNMe₂", "sort": "exchange of its NMe₂ with the face's O–H", "lengths_at_its_top_Å": {"O–H, parting": 1.95, "H–N, forming": 1.02, "Si–O, forming": 2.2}, "desorption_barrier_of_the_by_product_eV": {"r²SCAN+rVV10": 0.41, "rev-vdW-DF2": 0.37, "optB88-vdW": 0.54, "HSE06-D3(BJ)": 0.41, "ωB97M-V": 0.45, "spread": "0.17 eV (41%)"}, "vibrations": "calculated", "log10_prefactor_per_second_at_250_C": 11.3}}}, "inhibitor_layers": {"Mo(110)": {"form": "a layer of SiC₆H₁₇N₂ from SiMe₂(NMe₂)₂, held by C–Mo and N–Mo bonds (SiMe₂(NMe₂)₂ → SiC₆H₁₇N₂* + ½ H₂)", "doubts": ["Some of these results are doubtful; see the notes after them."], "molecules_in_the_cell": 3, "molecules_per_nm2": 2.0, "height_Å": 5.6, "bonds_to_the_face": {"C–Mo": {"for_each_molecule": 2.3, "mean_Å": 2.39}, "N–Mo": {"for_each_molecule": 1.7, "mean_Å": 2.5}}, "share_of_the_face_hidden_from_above": 0.94, "widest_opening_from_above_Å": 1.3, "widest_opening_with_one_missing_Å": 5.2, "energy_of_adding_the_first_eV": {"r²SCAN+rVV10": -2.08, "rev-vdW-DF2": -1.85, "optB88-vdW": -1.8, "spread": "0.28 eV (13%)"}, "loss_by_heat": {"equation": "C₆H₁₇N₂Si* → CH₂* + C₅H₁₅N₂Si*", "doubts": ["Only the scission of one of each molecule's Si–C bonds was searched. Its other bonds may part far sooner.", "Some of these results are doubtful; see the notes after them."], "reaction_energy_eV": {"r²SCAN+rVV10": -0.36, "rev-vdW-DF2": -0.3, "optB88-vdW": -0.18, "spread": "0.18 eV (50%)"}, "vibrations": "calculated and estimated", "log10_rate_of_crossing_its_top_per_molecule_per_second": {"r²SCAN+rVV10": [10.2, 10.7, 11.1], "rev-vdW-DF2": [10.7, 11.1, 11.4], "optB88-vdW": [9.7, 10.3, 10.7], "spread": [1.0, 0.8, 0.7]}, "notes_on_the_results": {"doubts": ["By r²SCAN+rVV10 at 250 °C its product mostly falls back, so its rate of crossing is an upper limit on its decomposing by this path.", "In C₆H₁₇N₂Si* → CH₂* + C₅H₁₅N₂Si* nothing was followed to the gas. Its products lie where the path ended, which may be far above their lowest places. So the molecule may decompose nearly as fast as it crosses that top."]}}, "notes_on_the_results": {"doubts": ["The program warned of the cell with 4 molecules (density in vacuum)."]}}, "SiO₂": {"form": "a layer of SiC₄H₁₂N from SiMe₂(NMe₂)₂, held by Si–O bonds, in place of some of the face's H (SiMe₂(NMe₂)₂ + H* → SiC₄H₁₂N* + C₂H₇N)", "molecules_in_the_cell": 3, "molecules_per_nm2": 2.1, "height_Å": 3.8, "bonds_to_the_face": {"Si–O": {"for_each_molecule": 1.0, "mean_Å": 1.68}}, "share_of_the_face_hidden_from_above": 0.74, "widest_opening_from_above_Å": 4.0, "widest_opening_with_one_missing_Å": 6.1, "face's_protons_left_in_the_cell": {"O–H": 3}, "energy_of_adding_the_first_eV": {"r²SCAN+rVV10": -1.47, "rev-vdW-DF2": -1.4, "optB88-vdW": -1.56, "HSE06-D3(BJ)": -1.49, "ωB97M-V": -1.41, "spread": "0.16 eV (11%)"}, "loss_by_heat": {"equation": "C₄H₁₂NOSi* + H* → C₄H₁₃NOSi", "doubts": ["Some of these results are doubtful; see the notes after them."], "reaction_energy_with_the_by_product_in_the_gas_eV": {"r²SCAN+rVV10": 2.52, "rev-vdW-DF2": 2.26, "optB88-vdW": 2.59, "HSE06-D3(BJ)": 2.54, "ωB97M-V": 2.56, "spread": "0.33 eV (13%)"}, "vibrations": "calculated", "log10_rate_per_molecule_per_second": {"r²SCAN+rVV10": [-11.2, -6.6, -3.4], "rev-vdW-DF2": [-9.2, -4.9, -2.0], "optB88-vdW": [-10.5, -5.7, -2.6], "HSE06-D3(BJ)": [-10.9, -6.3, -3.2], "ωB97M-V": [-10.9, -6.3, -3.2], "spread": [2.0, 1.7, 1.4]}, "notes_on_the_results": {"doubts": ["Another proposed path, which might be lower, came to nothing in DFT.", "A path with a saddle 0.22 eV lower was passed over, for its poorer product or its other stages.", "The layer is crowded, in that its weakest molecule gains 0.5 eV less than a lone one in r²SCAN+rVV10. Any one molecule's loss can relieve that, so a fast loss may only thin the layer."]}}, "loss_by_H₂": {"equation": "C₄H₁₂NSi* + H₂ → C₄H₁₃NSi + H*", "doubts": ["Some of these results are doubtful; see the notes after them."], "reaction_energy_with_the_by_product_in_the_gas_eV": {"r²SCAN+rVV10": 1.38, "rev-vdW-DF2": 1.21, "optB88-vdW": 1.52, "HSE06-D3(BJ)": 1.34, "ωB97M-V": 1.49, "spread": "0.31 eV (22%)"}, "vibrations": "calculated", "log10_rate_per_molecule_per_second": {"r²SCAN+rVV10": [-27.7, -21.8, -17.7], "rev-vdW-DF2": [-26.4, -20.7, -16.8], "optB88-vdW": [-27.9, -21.9, -17.8], "HSE06-D3(BJ)": [-27.3, -21.4, -17.4], "ωB97M-V": [-30.0, -23.6, -19.2], "spread": [3.6, 2.9, 2.4]}, "notes_on_the_results": {"doubts": ["The layer is crowded, in that its weakest molecule gains 0.5 eV less than a lone one in r²SCAN+rVV10. Any one molecule's loss can relieve that, so a fast loss may only thin the layer."]}}}}, "precursor_on_a_full_layer": {"Mo(110)": {"note": "These take the layer as given, though r²SCAN+rVV10 doesn't show it to stay at 150 or 250 or 350 °C.", "cell": "1.54 nm², with 166 atoms in the slab and its layer, 2×2 k-points and a cutoff of 510 eV", "not_searched": ["The clean face's reaction Mo(NtBu)₂(NMe₂)₂ → C₁₂H₂₉MoN₄* + H*, by C–H scission wasn't searched here."], "whole_molecule": {"held_by": "no bond or hydrogen bond, going by distances", "shortest_distances_Å": {"its H to an inhibitor's H": 2.26}, "height_of_its_Mo_above_the_undisturbed_layer's_highest_heavy_atom_Å": 3.0, "bader_charge_of_the_bound_molecule_e": -0.01, "binding_energy_eV": {"r²SCAN+rVV10": -0.77, "rev-vdW-DF2": -0.66, "optB88-vdW": -1.02, "spread": "0.36 eV (47%)"}, "vibrations": "estimated", "desorption": {"log10_rate_constant_per_second": {"r²SCAN+rVV10": [11.9, "at once", "at once"], "rev-vdW-DF2": ["at once", "at once", "at once"], "optB88-vdW": [8.9, 11.0, 12.4]}}}, "other_reactions": [{"equation": "Mo(NtBu)₂(NMe₂)₂ → Mo(NtBu)₂(NMe₂)* + NMe₂*", "doubts": ["Its way in between the inhibitors wasn't followed all the way from the gas, and may have a higher point.", "Some of these results are doubtful; see the notes after them."], "r²SCAN+rVV10": {"reaction_energy_eV": -0.19}, "notes_on_the_results": {"doubts": ["Its saddle wasn't followed down to the reactants and the products.", "Its product has a MoC₁₀H₂₄N₃ with no bond to the face or the layer. Whether that would stay wasn't calculated.", "The search moved inhibitors by up to 2.8 Å across the face, and the energies include that. No barrier to those moves was calculated, so the layer may block more than this shows."]}}]}, "SiO₂": {"cell": "1.45 nm², with 152 atoms in the slab and its layer, 1×1 k-points and a cutoff of 540 eV", "not_searched": ["The clean face's reaction O–H* + Mo(NtBu)₂(NMe₂)₂ → O–Mo(NtBu)(NHtBu)(NMe₂)₂* wasn't searched here."], "whole_molecule": {"held_by": "no bond or hydrogen bond, going by distances", "shortest_distances_Å": {"its C to an inhibitor's H": 2.69}, "height_of_its_Mo_above_the_undisturbed_layer's_highest_heavy_atom_Å": 2.2, "bader_charge_of_the_bound_molecule_e": 0.01, "binding_energy_eV": {"r²SCAN+rVV10": -0.79, "rev-vdW-DF2": -0.73, "optB88-vdW": -1.14, "HSE06-D3(BJ)": -0.87, "ωB97M-V": -0.9, "spread": "0.41 eV (52%)"}, "vibrations": "estimated", "desorption": {"log10_rate_constant_per_second": {"r²SCAN+rVV10": [11.6, "at once", "at once"], "rev-vdW-DF2": [12.4, "at once", "at once"], "optB88-vdW": [7.4, 9.8, 11.4], "HSE06-D3(BJ)": [10.7, 12.5, "at once"], "ωB97M-V": [10.4, 12.2, "at once"], "spread": [5.0, null, null]}}}}}, "precursor_on_a_layer_with_one_molecule_missing": {"Mo(110)": {"note": "These take the layer as given, though r²SCAN+rVV10 doesn't show it to stay at 150 or 250 or 350 °C.", "cell": "1.54 nm², with 140 atoms in the slab and its layer, 2×2 k-points and a cutoff of 510 eV", "doubts": ["Some of these results are doubtful; see the notes after them."], "not_searched": ["No further reaction was searched, since in the learned potential the precursor reacts freely with the face itself."], "whole_molecule": {"held_by": "bonding of its N to the face's Mo, bonding of its Mo to the face's Mo and bonding of its C to the face's Mo", "shortest_distances_Å": {"its Mo to the face's Mo": 3.02, "its N to the face's Mo": 2.04}, "height_of_its_Mo_above_the_undisturbed_layer's_highest_heavy_atom_Å": -1.7, "bader_charge_of_the_bound_molecule_e": -0.74, "binding_energy_eV": {"r²SCAN+rVV10": -1.52, "rev-vdW-DF2": -1.11, "optB88-vdW": -1.49, "spread": "0.41 eV (27%)"}, "vibrations": "estimated", "desorption": {"log10_prefactor_per_second_at_250_C": 24.5, "log10_rate_constant_per_second": {"r²SCAN+rVV10": [6.1, 9.7, 12.0], "rev-vdW-DF2": [10.9, "at once", "at once"], "optB88-vdW": [6.4, 9.9, 12.2], "spread": [4.8, null, null]}}}, "fastest_reaction_by_r²SCAN+rVV10_at_250_C": {"equation": "Mo(NtBu)₂(NMe₂)₂ → Mo(NtBu)(NMe₂)₂* + NtBu*", "doubts": ["Some of these results are doubtful; see the notes after them."], "sort": "scission of its Mo–NtBu bond", "lengths_at_its_top_Å": {"Mo–N, parting": 2.61}, "reaction_energy_eV": {"r²SCAN+rVV10": -2.16, "rev-vdW-DF2": -1.61, "optB88-vdW": -1.97, "spread": "0.55 eV (25%)"}, "vibrations": "estimated", "log10_prefactor_per_second_at_250_C": 12.4, "notes_on_the_results": {"doubts": ["By r²SCAN+rVV10 at 250 °C its product mostly falls back, so its rate rests on the assumed further step, and would be higher if that is quicker, as when its parts move apart on the metal or one of them desorbs.", "Its saddle wasn't followed down to the reactants and the products.", "The search moved inhibitors by up to 3.8 Å across the face, and the energies include that. No barrier to those moves was calculated, so the layer may block more than this shows."]}}, "notes_on_the_results": {"doubts": ["The search moved inhibitors by up to 3.3 Å across the face, and the energies include that. No barrier to those moves was calculated, so the layer may block more than this shows."]}}, "SiO₂": {"cell": "1.45 nm², with 135 atoms in the slab and its layer, 1×1 k-points and a cutoff of 540 eV", "not_searched": ["The clean face's reaction O–H* + Mo(NtBu)₂(NMe₂)₂ → O–Mo(NtBu)(NHtBu)(NMe₂)₂* wasn't searched here."], "whole_molecule": {"held_by": "no bond or hydrogen bond, going by distances", "shortest_distances_Å": {"its H to an inhibitor's H": 2.17}, "height_of_its_Mo_above_the_undisturbed_layer's_highest_heavy_atom_Å": 1.0, "bader_charge_of_the_bound_molecule_e": 0.01, "binding_energy_eV": {"r²SCAN+rVV10": -0.89, "rev-vdW-DF2": -0.82, "optB88-vdW": -1.27, "HSE06-D3(BJ)": -1.0, "ωB97M-V": -1.0, "spread": "0.45 eV (51%)"}, "vibrations": "estimated", "desorption": {"log10_prefactor_per_second_at_250_C": 19.7, "log10_rate_constant_per_second": {"r²SCAN+rVV10": [10.5, 12.3, "at once"], "rev-vdW-DF2": [11.3, 12.9, "at once"], "optB88-vdW": [5.9, 8.6, 10.3], "HSE06-D3(BJ)": [9.2, 11.2, 12.5], "ωB97M-V": [9.2, 11.2, 12.5], "spread": [5.4, 4.3, null]}}}, "other_reactions": [{"equation": "O–[C₄H₁₂NSi]* + Mo(NtBu)₂(NMe₂)₂ → O–Mo(NtBu)₂(NMe₂)* + [C₄H₁₂NSi]NMe₂, where the inhibitor's group is in square brackets", "r²SCAN+rVV10": {"reaction_energy_with_the_by_product_in_the_gas_eV": 0.49}, "notes_on_the_results": {"doubts": ["The search met a form of the layer that lies 0.30 eV below the one that it was given, and its energies count from that."]}}], "notes_on_the_results": {"doubts": ["The search met a form of the layer that lies 0.30 eV below the one that it was given, and its energies count from that."]}}}, "comparison": {"about": "These are calculated steps on ideal slabs, and no forecast of whether or where a film grows, even where the methods agree. A rule that we built on such steps called 22 of 50 published cases of selective deposition rightly (44%), where always saying “no selectivity” gets 25. What follows comes from the same states as the rates above. The precursor's uptake is how often an empty site gains it for at least a second. Where the bound molecule stays that long, every collision is assumed to count, less any that a calculated saddle before that state turns back. Otherwise it's the collisions times the chance of its likeliest reaction that leaves its central atom there. It has a range where a product can fall back or carry that atom off, or where the whole molecule, if it ignored its neighbours, would fill most sites but leaves within a second, as the further step that uses that state up takes a second or no time. Where r²SCAN+rVV10 has a by-product leave within that second, its calculated exit is the further step, and gives no range. By our own criterion the inhibitor stays where a lone molecule takes the layer's form within 100 s at 100 Pa, and then can't return to the gas within a second. A form that loses an H to a metal, or an acidic one to a bare metallic nitride's N or a metal's adsorbed O (whose hop to the metal is assumed), stays instead unless it's over 0.2 eV uphill in free energy, with that H adsorbed or gone as H₂ at 0.1 Pa, and always where we lack the H's energy. The layer is then taken to be complete, unless heat removes one of its molecules, or takes one over the top of a scission on a metal (other than a β hydrogen's), within a second, which may only thin it, and the precursor then has no rate. Nor has it where a form that wouldn't last crosses such a top, or loses one of two fragments other than H, sooner than it returns to the gas. Otherwise, where no form stays the surface is taken to be clean, though a few molecules may still break there, and where only another form does, whose layer wasn't calculated, the precursor has no rate. A layer is full by our own cut-off on what a further molecule gains, and a missing molecule's site is as it was before the inhibitor came. Further bonds, cross-links and reactions of a molecule's leftover ligands are left out, and only a few sorts of loss were searched. A form that has given off a by-product is assumed not to return, though on a hydroxylated oxide it might, by taking a neighbouring OH's proton.", "the_inhibitor's_fate": {"Mo(110)": {"note": "These leave out a possible way of decomposing, which wasn't searched.", "r²SCAN+rVV10": ["thins or decomposes", "thins or decomposes", "thins or decomposes"], "rev-vdW-DF2": ["thins or decomposes", "thins or decomposes", "thins or decomposes"], "optB88-vdW": ["thins or decomposes", "thins or decomposes", "thins or decomposes"]}, "SiO₂": {"r²SCAN+rVV10": ["stays", "stays", "stays"], "rev-vdW-DF2": ["stays", "stays", "stays"], "optB88-vdW": ["stays", "stays", "stays"], "HSE06-D3(BJ)": ["stays", "stays", "stays"], "ωB97M-V": ["stays", "stays", "stays"]}}, "log10_of_the_precursor's_uptake_on_Mo(110)_over_that_on_SiO₂": {"without the inhibitor": {"r²SCAN+rVV10": [0.0, 0.0, 0.0], "rev-vdW-DF2": [0.0, 0.0, 0.0], "optB88-vdW": [0.0, 0.0, 0.0], "spread": [0.0, 0.0, 0.0]}}, "at_250_C": {"the inhibitor": "By r²SCAN+rVV10, on Mo(110) the inhibitor thins or decomposes, and on SiO₂ it stays. On Mo(110) heat breaks up a better-held molecule of the layer in very roughly 10^-11 s (C₆H₁₇N₂Si* → CH₂* + C₅H₁₅N₂Si*, -0.4 eV), though its fragments may rejoin. What that leaves can differ from the calculated gap. On SiO₂ one more molecule would still lower the free energy, by up to 0.5 eV, so a real layer may be denser, and may block better. On SiO₂ each of its molecules keeps a reactive group on its Si, whose further reactions are left out.", "without the inhibitor": "By r²SCAN+rVV10, on Mo(110) the precursor binds by 5.3 eV and stays, and is assumed to be taken up at every collision, which is an upper limit, as any barrier on its way in is left out. On SiO₂ the precursor is taken up by reacting (O–H* + Mo(NtBu)₂(NMe₂)₂ → O–Mo(NtBu)₂(NMe₂)* + HNMe₂), at about 10^4 s⁻¹. On SiO₂ DFT didn't search for a barrier on the way to that path's start, so the rate may be too high. Its calculated uptake is within tenfold on the two by all 3 methods. It's over 1 s⁻¹ on both by all 3 methods."}}, "run_times": {"about": "Measured hours of all the calculations that this pair draws on, most of which other records share. A card is a GPU.", "programs": ["dft", "dft", "PET-MAD-S 1.6.0", "simple-dftd3 1.7"], "r²SCAN+rVV10": {"core_hours": 3055.68, "card_hours": 1.41}, "rev-vdW-DF2": {"core_hours": 191.31}, "optB88-vdW": {"core_hours": 185.37}, "HSE06-D3(BJ)": {"core_hours": 18.2, "card_hours": 0.14}, "ωB97M-V": {"core_hours": 81.91, "card_hours": 0.28}, "searches, and other runs": {"core_hours": 753.42, "card_hours": 0.28}}}